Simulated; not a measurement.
{"fragment": "RuF4", "formula": "RuF4", "covered_by": "I*, 5 in the cell, or 4.7 a nm²", "face": "RuAl(100)", "about": "Part of a network of reactions for the thermal atomic layer deposition of RuAl on itself. The slab was cut from the crystal at rev-vdW-DF2's lattice (a = 2.993 Å), and is 8.8 Å thick, with its lowest 57% of atoms held and Al outermost. In rev-vdW-DF2 it had the lowest surface energy of 8 endings of 5 low-index faces that aren't polar, each in its smallest cell, at chemical potentials midway between those of the film's equilibria with its two neighbouring solids. In rev-vdW-DF2's tests of this slab with Cl, CO and an adatom, a finer k-mesh than the energies' moved an energy of adsorption by up to 0.02 eV (0.9%), a wider cell (where the site was the same) by 0.02 eV (0.9%), and more held layers by 0.02 eV (1.2%), where the percentages are of those energies' mean size.", "method": "Plane-wave PAW DFT in our DFT code. rev-vdW-DF2 made the structures and vibrations, from starts that learned potentials proposed, and r²SCAN+rVV10, optB88-vdW and RPBE are single points on those structures. optB88-vdW is close kin to rev-vdW-DF2, so their agreement shows little. RPBE has no dispersion, so it binds large fragments too weakly, to the slab and to each other. A star marks what is adsorbed. Energies are electronic, with no zero-point energy unless they say so. PET-MAD ran with D3 dispersion. The slab is Al48Ru36, with its lowest 48 atoms held, in a cell of 1.07 nm² by 25 Å, with a dipole correction. Its k-mesh is 2×2 shifted for structures and 3×3 for energies, which are extrapolated from a Gaussian smearing of 0.2 eV. Each energy had a search for lower electronic states. rev-vdW-DF2's also tested for a magnet, and the other methods have spin only where it found one. In a bond or a structure the slab's atoms are marked (s) and the layer's (l), and z is from the slab's highest atom under the layer alone. Atoms count as bonded within 1.22 times the sum of their covalent radii plus 0.1 Å, and hollows of different stacking aren't told apart. Wavenumbers are with the slab held still, so by the reduced mass the stretch of a bond to one of its atoms is too low, by up to about half where that atom is much the lighter. The layer is held still too, so the stretch of a heavy atom's bond to one of its light atoms can be several times too low. The layer's copies are spectators, and whatever the equation names is added to them. Every structure has that same count, which stay whole on the slab but are arranged anew, and its energy is taken against the layer alone, as its own search arranged it, which needn't be the lowest way. What is added can squeeze the spectators into the rest of a small cell, which can cost more than on a wide face at this coverage. Only a metal atom that is added, bare or in a complex, may bond to spectators, and not if one of its ligands is their like. Any other bond to one counts as another species, and so as another step. Whether such a layer would form, or last at a process's temperature, isn't tested here.", "the_layer_alone_in_rev-vdW-DF2": {"copies_by_their_bonds": {"I to 2 Al": 5}}, "known_errors": ["Against 9 binding energies of H, O and small molecules on Ru, Rh and Ir, derived from measurements, the mean absolute error was 0.33 eV (29% of the mean size) in rev-vdW-DF2, 0.49 (43%) in r²SCAN+rVV10, 0.33 (29%) in optB88-vdW and 0.29 (25%) in RPBE. In rev-vdW-DF2, all of them were too strong. RPBE's error is mostly that of NH₃ and two alkanes, which it binds too weakly or not at all. In rev-vdW-DF2, 7 differences between them of over 0.2 eV (0.61 on average) were 25% off, and 100% had the right sign. So rev-vdW-DF2 missed our pass mark (0.2 eV and 25%, with differences under 50% off and 85% right in sign). Trends between faces are barely tested. No measured case had a halogen, a precursor or a large ligand, or was on Mo or a compound.", "In all 26 whole reactions that were checked against tabulated enthalpies (of metal halides, carbonyls and RuO₄), all four methods put the way from the gaseous precursor to the film too far uphill, by a mean 1.6 to 1.9 eV a molecule (47% to 57% of the mean size). Their spread doesn't show this error, and how it's shared among the steps is unknown.", "That check is of clean faces. Among spectators only two values were checked, water's binding among O on Ru and CO's barrier to burning among O on Rh (with 0.44 of a layer, against the measured 0.5), and the mean absolute error was 0.18 eV (20% of the mean size) in rev-vdW-DF2, 0.33 (37%) in r²SCAN+rVV10, 0.18 (21%) in optB88-vdW and 0.27 (30%) in RPBE. These are too few for a pass.", "A lower arrangement may exist. A fragment that is no step's reactant has seldom had such a start.", "Of 161 random states and tops on covered faces, a search twice as long from another seed found one lower by over 0.1 eV for 29 (18%), by 1.12 eV at most, and only a higher one for 25. It found one for 1 of the 2 that had none.", "In 14 random cases with no spin in the narrower cells, VASP's r²SCAN+rVV10 gave the saddles' heights over their two ends within 0.008 eV of this program's on average (1.0% of their mean size), and 0.04 eV at worst."], "search": "The learned potential PET-MAD relaxed 68 starts, and then 32 changes to the lowest. Some were set aside, as it broke up (4 starts). Another learned potential relaxed the lowest again. DFT relaxed 4 of the proposed structures.", "reaction": "RuF4(g) → RuF4*", "its_energy_eV": {"covered": {"rev-vdW-DF2": -6.93, "r²SCAN+rVV10": -7.14, "optB88-vdW": -7.2, "RPBE": -5.07, "range": "2.13 eV, 32% of their mean size (0.27 eV without RPBE)", "signs": "agree"}, "clean": {"rev-vdW-DF2": -8.38, "r²SCAN+rVV10": -8.49, "optB88-vdW": -8.62, "RPBE": -7.14}}, "rise_from_the_clean_face_eV": {"rev-vdW-DF2": 1.45, "r²SCAN+rVV10": 1.35, "optB88-vdW": 1.42, "RPBE": 2.07, "range": "0.72 eV, 46% of their mean size (0.10 eV without RPBE)", "signs": "agree"}, "in_rev-vdW-DF2": {"bonded": "Ru to 4 Al and 1 Ru; F to 1 Al (×4)", "bonded_on_the_clean_face": "Ru to 4 Al and 1 Ru; F to 1 Al (×4)", "bonds_to_the_slab_Å": {"Ru1–Al(s)": [2.73, 2.73, 2.73, 2.73], "Ru1–Ru(s)": [2.99], "F2–Al(s)": [1.77], "F3–Al(s)": [1.77], "F4–Al(s)": [1.78], "F5–Al(s)": [1.78]}, "own_bonds_Å": {"Ru1–F2": 2.08, "Ru1–F3": 2.08, "Ru1–F4": 2.08, "Ru1–F5": 2.08}, "bader_charge_e": -2.74, "bader_charges_e": {"Ru1": 0.53, "F2": -0.82, "F3": -0.82, "F4": -0.82, "F5": -0.82}, "work_function_eV": {"the_layer_alone": 4.91, "with_it": 5.28}, "to_the_nearest_spectators_Å": ["F4–I(l) 3.23", "F5–I(l) 3.24", "F4–I(l) 3.38"], "structure_Å": "Ru1 0.00 0.00 1.63; F2 0.50 -2.02 1.74; F3 -0.50 2.02 1.74; F4 2.07 0.22 1.73; F5 -2.07 -0.22 1.73; Ru(s) 0.00 0.00 -1.36; Al(s) 0.46 -2.12 -0.03; Al(s) -0.46 2.11 -0.03; Al(s) 2.12 0.38 -0.04; Al(s) -2.12 -0.38 -0.04; I(l) 2.43 3.38 2.29; I(l) -2.43 -3.38 2.29; I(l) 5.39 0.00 2.31"}, "run_times": ["a search for a fragment's layers with the learned potential PET-MAD (96 atoms): 1,724 s on 16 vCPUs (AMD EPYC).", "anneals by molecular dynamics, and relaxations with a learned potential, and not DFT (89 atoms): 68 s on one shared H100.", "relaxations with a learned potential, and not DFT, 2 runs (89 to 94 atoms): 1 s each on one shared H100.", "rev-vdW-DF2 relaxation of a slab in our DFT code, 9 runs (89 to 94 atoms): 51 to 224 s each on 16 vCPUs (AMD EPYC, Intel Xeon).", "rev-vdW-DF2 single point on a slab in our DFT code, with a search for lower electronic states, 3 runs (89 to 94 atoms): 23 to 380 s each on 16 vCPUs (AMD EPYC, Intel Xeon).", "a search for a fragment's poses with the learned potential PET-MAD (89 atoms): 409 s on 16 vCPUs (AMD EPYC).", "a search for a fragment's poses among spectators with the learned potential PET-MAD (94 atoms): 383 s on 16 vCPUs (Intel Xeon).", "r²SCAN+rVV10 single point on a slab in our DFT code, with a search for lower electronic states, 2 runs (89 to 94 atoms): 152 to 169 s each on 16 vCPUs (AMD EPYC).", "optB88-vdW single point on a slab in our DFT code, with a search for lower electronic states, 2 runs (89 to 94 atoms): 64 to 70 s each on 16 vCPUs (AMD EPYC).", "RPBE single point on a slab in our DFT code, with a search for lower electronic states, 2 runs (89 to 94 atoms): 52 to 88 s each on 16 vCPUs (AMD EPYC, Intel Xeon).", "rev-vdW-DF2 force constants of an adsorbate by finite differences in our DFT code (94 atoms): 1,584 s on 16 vCPUs (Intel Xeon)."]}